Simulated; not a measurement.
{"formula": "Sn6SiO8", "space_group": "F-43m", "property": "spin–orbit splittings at the band edges", "method": {"name": "r²SCAN with spin–orbit coupling", "program": "dft", "known_error": "In our tests on 11 semiconductors with no atom heavier than tellurium, r²SCAN's split-off energies were typically 5% under the measured ones (in Carrier and Wei, arXiv:cond-mat/0403409), while its gaps are usually too narrow, and its spin splittings have had only one test against measurement (Sakano et al., arXiv:1205.3005)."}, "notes": ["The bands, and so the gap, were made self-consistent with spin–orbit coupling, with no atom moved.", "Coordinates of k are in the reciprocal axes of the conventional cell.", "The remaining notes are on the crystal's structure and ground state.", "The gap in r²SCAN is typically 20 to 30% too narrow, by our tests."], "caution": "The crystal's structure or ground state is in some doubt; see the notes after the results.", "structure": {"cell": {"a": 10.359}, "sites": [["Sn", "24f", 0.241, 0, 0], ["Si", "4c", 0.25, 0.25, 0.25], ["O", "16e", 0.158, 0.158, 0.158], ["O", "16e", 0.8965, 0.8965, 0.8965]], "relaxed_in": "r²SCAN", "starting_structure": "a calculated one from the Open Quantum Materials Database"}, "values": {"r²SCAN_gap_without_the_coupling_eV": 1.76, "r²SCAN_gap_with_the_coupling_eV": 1.75, "valence_top_at": "near k = (0.99, 0.01, 0.01)", "conduction_bottom_at": "near k = (0.51, 0.49, 0.49)", "valence_spin_splitting_meV": 1, "valence_spin_splitting_coefficient_α_eV_Å": "under 0.05", "conduction_spin_splitting_meV": 1, "conduction_spin_splitting_coefficient_α_eV_Å": 0.07}, "ground_state": {"method": "r²SCAN", "program": "dft", "energy_above_hull_meV_per_atom": 54, "magnetic_order": "none"}, "notes_on_the_results": {"notes": ["Without the coupling, neither edge is a threefold level that lies clear of the other bands, so no split-off energy is given.", "Spins at the valence edge: the band's two branches lie within 1 meV of each other. Near X they have no splitting that is linear in k, or one with a coefficient under 0.05 eV Å.", "Spins at the conduction edge: the band's two branches lie within 1 meV of each other. Near L they part by 2αk, with a linear coefficient α of 0.07 eV Å across [1 1 1] and next to nothing along it. The spins circle round the point at right angles to k, in Rashba's pattern. Their component along any one axis makes up at most 50% of their squared length, with each direction of k weighted by its splitting squared. The points that are equivalent to it, or nearly, have other axes, and over them all the share is 33%.", "The remaining notes are on the crystal's structure and ground state.", "Another structure of this formula, a measured one (COD 9010609) in space group P6_3mc, lies 9 meV per atom below the crystal."]}, "run_times": {"this_property": ["r²SCAN+SOC single point with band energies (15 atoms, 4×4×4 k-mesh, with a search for the band edges): 3.5 min on 16 vCPUs (Intel Xeon)."]}}